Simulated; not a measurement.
{"formula": "LaIr2B2", "space_group": "Fddd", "property": "surface energy and work function", "of": {"face": "(1 1 1)", "termination": "La, with B at 0.34 Å beneath it as cut"}, "method": {"name": "r²SCAN on a slab", "program": "dft", "known_error": "In our r²SCAN tests, work functions were 0.2 eV too low on average and up to 0.7 (37 faces of 16 crystals), and five elements' mean surface energies within 21% of measurement; compounds' are untested."}, "notes": ["The surface stress is rough: in our test on one face of a metal, it went from 0.8 to 1.9 N/m with the mesh and the thickness.", "The cut breaks 24.1 La–B (3.05 to 3.48 Å), 18.1 La–Ir (3.08 to 3.36 Å), 9.0 La–La (3.87 Å), 6.0 Ir–B (2.10 Å) and 3.0 Ir–Ir (2.81 Å) bonds per nm², for the two new faces together.", "The slab is bare and stoichiometric. A learned potential (PET-OMat) chose its cut and starting positions, from which r²SCAN relaxed it. A reconstruction may have been missed, and no other thickness was tried.", "The values leave out spin–orbit coupling."], "structure": {"origin_choice": 2, "cell": {"a": 6.117, "b": 9.429, "c": 10.633}, "sites": [["La", "8a", 0.125, 0.125, 0.125], ["Ir", "16g", 0.125, 0.125, 0.4944], ["B", "16f", 0.125, 0.4481, 0.125]], "relaxed_in": "r²SCAN", "starting_structure": "a calculated one from the Open Quantum Materials Database", "slab": {"atoms": 30, "thickness_A": 13.9, "surface_cell": {"a": 5.62, "b": 6.13, "gamma": 105.7}}}, "values": {"surface_energy_J_per_m2": 1.44, "work_function_eV": 2.59, "tensile_surface_stress_averaged_over_directions_N_per_m": 1.6, "outer_atoms_move_out_from_slab_middle_A": {"La": -0.04}}, "ground_state": {"method": "r²SCAN", "program": "dft", "energy_above_hull_meV_per_atom": 0, "magnetic_order": "none"}, "run_times": {"this_property": ["The learned potential PET-OMat, first guess at the structure, which DFT may not use (10 atoms): 7 s on 4 vCPUs (Intel Xeon).", "The learned potential PET-OMat, screening and relaxations of candidate slabs, 3 runs (at most 112 atoms): from 37 s (1 face) to 2.5 min (13 faces) on 16 vCPUs, summing to 3.8 min.", "r²SCAN relaxation in a fixed cell, 3 runs (30 atoms, cell with vacuum): from 34 s (49 k-points, 5 steps) to 55 s (42 k-points, 6 steps) on 16 vCPUs (AMD EPYC), summing to 2.2 min.", "r²SCAN single point, 6 runs: from 20 s (10 atoms, 1,134 k-points) to 58 s (30 atoms, 100 k-points, cell with vacuum) on 16 vCPUs (AMD EPYC), summing to 3.8 min.", "Together these used 2.6 vCPU-hours.", "These runs were for 3 cuts of its faces together."]}}